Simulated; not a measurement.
{"formula": "BaTaNbS6", "space_group": "P3", "property": "Bader charges", "method": {"name": "r²SCAN+rVV10, with Bader's analysis of the density", "program": "our DFT code", "known_error": "In our tests on over 100 crystals, our DFT code's and VASP's mean charges of an element differed by 0.01 e in the median, and by about 0.3 e at most, in perchlorates, where our DFT code's match a calculation with all the electrons."}, "notes": ["A Bader charge is not an oxidation state: in a salt it's usually smaller, and in an alloy it also counts how the atoms share the space.", "Our own script averages the atoms' charges, and gives any maximum of the density on a bond between two like atoms of a non-metal or metalloid to those atoms.", "The values leave out spin–orbit coupling.", "The remaining notes are on the crystal's structure and ground state.", "The gap in r²SCAN+rVV10 is typically 20 to 30% too narrow, by our tests."], "caution": "The crystal's structure or ground state is in some doubt; see the notes after the results.", "structure": {"cell": {"a": 6.335, "c": 6.305}, "sites": [["Ba", "1a", 0, 0, 0], ["Ta", "1b", "1/3", "2/3", 0.3879], ["Nb", "1c", "2/3", "1/3", 0.4125], ["S", "3d", 0.0043, 0.3545, 0.6054], ["S", "3d", 0.478, 0.4741, 0.1413]], "relaxed_in": "r²SCAN+rVV10", "starting_structure": "a calculated one from the Alexandria database"}, "values": {"mean_charges_e": {"Ba": 1.57, "Ta": 2.21, "Nb": 2.04, "S": -0.97}, "mean_basin_volumes_Å3": {"Ba": 27.2, "Ta": 12.1, "Nb": 12.2, "S": 27.9}}, "ground_state": {"method": "r²SCAN+rVV10", "program": "our DFT code", "energy_above_hull_meV_per_atom": 69, "magnetic_order": "none"}, "notes_on_the_results": {"notes": ["The remaining notes are on the crystal's structure and ground state.", "The crystal's relaxation moved far from the starting structure."]}, "run_times": {"this_property": ["Our DFT code, r²SCAN+rVV10 single point with Bader charges (9 atoms, 180 k-points): 31 s on 4 vCPUs (AMD EPYC)."]}}